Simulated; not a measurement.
{"formula": "UO2At", "space_group": "Cmcm", "property": "relaxed structure and formation energy", "method": {"name": "r²SCAN+rVV10", "program": "dft", "known_error": "On compounds of Pa to Cm in our tests, with or without rVV10, it missed over 50 measured formation enthalpies by 0.07 to 0.08 eV per atom and 147 volumes by 2.2% on average."}, "notes": ["DFT took every step of the relaxation. No distortion of lower symmetry was looked for, except any that an order of spins or orbitals brings, so the crystal may be unstable against one.", "The values with spin–orbit coupling rest on a further run, with no atom moved and the spins started along c. All the others leave it out. With Pa to Cm we haven't tested the coupling's effect on the formation energy against measurement, and it can differ much between functionals and between programs.", "The hull is built from a list of measured and predicted phases of these elements, in the same method. Most of those were relaxed by a learned potential and then loosely by DFT, which in a few left the potential's cell as it was.", "A label such as O1 counts that element's sites, in the structure's order.", "Our list of phases has no other structure of this formula, so none was compared.", "Nearly all the compounds of At from which the hull is built are copies of like elements' compounds, so a missing competing phase is likelier than usual.", "Spin–orbit coupling, left out unless a result names it, is strong in At. In our r²SCAN tests it raised four astatides' formation energies by 0.2 eV per At atom, lowered KAtF₄'s by as much, and narrowed the astatides' gaps by up to 0.9 eV.", "A partly filled 5f shell has several states in r²SCAN, and a calculation can end in one that is up to 0.1 eV per atom above the lowest, with another gap and another ranking of the magnetic orders.", "The moments on uranium are the spins alone, without the orbital moment, which opposes the spin and is usually as large or larger. The real moments on uranium, and their order, may be quite different, or they may vanish.", "Its two gaps alone don't show whether spin–orbit coupling has inverted the bands.", "r²SCAN+rVV10 can choose the wrong magnetic order, or give one to a crystal that really has none."], "values": {"formation_energy_eV_per_atom": -2.729, "energy_above_hull_meV_per_atom": 55, "band_gap_eV": 0.4, "gap_is_direct": false, "least_direct_gap_eV": 0.43, "density_g_per_cm3": 8.42, "volume_Å3_per_atom": 23.68, "magnetic_order": "antiferromagnetic", "kind_of_order_is_decided_in_this_method": true, "net_moment_μB_per_formula_unit": 0.0, "formation_energy_with_spin_orbit_eV_per_atom": -2.743, "band_gap_with_spin_orbit_eV": 0.37, "dimensions_of_bonding": 2, "is_polar": false, "nearest_neighbours_Å": {"U–O": 2.06, "U–At": 3.26}, "neighbours": {"U": "5 O (2 at 2.06, 2 at 2.19 and 1 at 2.26 Å) and 2 At at 3.26 Å [UO₅At₂ pentagonal bipyramid]", "O1": "2 U at 2.06 Å (179° apart)", "O2": "3 U (2 at 2.19 and 1 at 2.26 Å)", "At": "2 U at 3.26 Å (78° apart)"}, "shortest_distances_of_other_pairs_Å": {"U–U": 3.66}, "lowest_mixture_of_other_formulas": [{"formula": "UO2", "space_group": "Cmce", "share_of_atoms": 0.75, "formation_energy_eV_per_atom": -3.712, "structure_is_from": "our own calculations"}, {"formula": "At", "share_of_atoms": 0.25}], "energy_above_that_mixture_meV_per_atom": 55}, "structure": {"cell": {"a": 4.13, "b": 22.363, "c": 4.102}, "sites": [["U", "4c", 0, 0.0679, 0.25], ["O", "4c", 0, 0.5684, 0.25], ["O", "4c", 0, 0.967, 0.25], ["At", "4c", 0, 0.8186, 0.25]], "relaxed_in": "r²SCAN+rVV10", "before_relaxation": {"source": "a guess, made by putting other elements into another crystal's structure, with its cell estimated from like compounds, by learned potentials and a fit to DFT's volumes", "space_group": "Cmcm", "cell": {"a": 4.1, "b": 23.295, "c": 4.089}, "sites": [["U", "4c", 0, 0.067, 0.25], ["O", "4c", 0, 0.5669, 0.25], ["O", "4c", 0, 0.9678, 0.25], ["At", "4c", 0, 0.828, 0.25]]}}, "notes_on_the_results": {"notes": ["Through its 5 O, U shares edges with 2 U, and corners with 4 U (U–O–U 138 to 179°). That count leaves out At.", "The strongest bonds, judged by their lengths, form layers, and the shortest contact between those is At–At at 4.23 Å.", "The formation energy is relative to α-U, O₂ molecules and solid At₂ (a calculated form, as the solid has never been made).", "The relaxed crystal is itself among the listed phases, one built by analogy with a form of UO₂Br.", "Astatine and uranium have no stable isotopes, so this crystal is radioactive.", "In its magnetic order, a distortion strains the crystal by up to 0.2% and shifts atoms by up to 0.06 Å, which is averaged out in the structure that is given. Before that averaging, U has 5 O at 2.07 to 2.26 Å.", "Its gap is called direct or indirect in the zone of the magnetic cell, which is twice as large as the crystal's primitive cell and folds its bands. r²SCAN puts the filled 5f levels of uranium too high and the empty ones too low, so the real gap may be much wider than r²SCAN's, as it was by 1.5 to 2 eV in our tests of three dioxides."]}, "run_times": {"relaxation_and_ground_state": ["r²SCAN+rVV10 single point, 6 runs (8 atoms): from 17 s (100 k-points, light settings) to 51 s (100 k-points, spin-polarised, light settings) on 4 vCPUs (Intel Xeon), summing to 4.0 min.", "r²SCAN+rVV10 single point, 12 runs (spin-polarised): from 21 s (8 atoms, 240 k-points, light settings) to 2.7 min (32 atoms, 60 k-points, light settings) on 16 vCPUs, summing to 8.5 min.", "r²SCAN+rVV10 relaxation, 8 runs (spin-polarised): from 59 s (8 atoms, 243 k-points, 2 steps) to 15 min (16 atoms, 48 k-points, 23 steps) on 16 vCPUs (Intel Xeon), summing to 48 min.", "r²SCAN+rVV10 single point with band energies, 4 runs (16 atoms, spin-polarised): from 32 s (36 k-points, bands at 16 k-points) to 3.6 min (120 k-points, bands at 209 k-points) on 16 vCPUs, summing to 7.5 min.", "r²SCAN+rVV10+SOC single point with band energies, 2 runs (16 atoms, 36 k-points): 20 min (with a search for the band edges over many further k-points) and 22 min (bands at 16 k-points) on 16 vCPUs.", "Together these used 29 vCPU-hours."]}}